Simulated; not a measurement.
{"formula": "TiNbSi2P2", "space_group": "P4mm", "property": "plasma frequency and Fermi velocity", "method": {"name": "r²SCAN", "program": "The DFT code and BoltzTraP2 26.3.1", "known_error": "In our tests on 28 metals, its plasma frequencies missed the measured ones by 13% in the median and were mostly too high, most of all in the magnets Fe and FeSn, at 1.7 and 2.6 times the measured."}, "notes": ["BoltzTraP2 interpolated the bands from 216 irreducible k-points. The sums over the Fermi surface are at 300 K, without spin–orbit coupling. The plasma frequency is Drude's, unscreened. All electrons are taken to have one mean free path λ, which isn't calculated. Correlations that make electrons heavier are left out."], "structure": {"cell": {"a": 3.405, "c": 7.733}, "sites": [["Ti", "1a", 0, 0, 0], ["Nb", "1b", 0.5, 0.5, 0.4649], ["Si", "2c", 0.5, 0, 0.7347], ["P", "1a", 0, 0, 0.3344], ["P", "1b", 0.5, 0.5, 0.119]], "relaxed_in": "r²SCAN", "starting_structure": "a calculated one from the Open Quantum Materials Database"}, "values": {"plasma_frequency_eV": 3.63, "rms_fermi_velocity_1e5_m_per_s": 5.34, "resistivity_times_mean_free_path_1e-16_ohm_m2": 20.7, "lowest_plasma_frequency_eV": 1.99, "highest_plasma_frequency_eV": 4.22, "resistivity_times_mean_free_path_along_best_axis_1e-16_ohm_m2": 15.6, "resistivity_times_mean_free_path_along_worst_axis_1e-16_ohm_m2": 59.7}, "ground_state": {"method": "r²SCAN", "program": "dft", "energy_above_hull_meV_per_atom": 84, "magnetic_order": "none"}, "notes_on_the_results": {"notes": ["The plasma frequency is 4.22 eV in the ab plane and 1.99 along c, with a root mean square of 3.63. On their own k-mesh, these sums have 0.26 states per eV and atom at the Fermi level.", "The resistivity times λ is 15.6 × 10⁻¹⁶ Ω m² in the ab plane and 59.7 along c, with a harmonic mean of 20.7."]}, "run_times": {"this_property": ["r²SCAN single point with band energies, 3 runs (6 atoms, 486 k-points): from 11 s (bands at 92 k-points) to 26 s (bands at 320 k-points) on 4 vCPUs (AMD EPYC), summing to 53 s.", "BoltzTraP2, band interpolation and Boltzmann transport, 2 runs (6 atoms): 3 s (3 bands, 92 irreducible k-points) and 3 s (4 bands, 216 irreducible k-points) on 4 vCPUs (AMD EPYC).", "Together these used 3.9 vCPU-minutes."]}}